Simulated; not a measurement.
{"formula": "Zr2Pd2Cu2InGa", "space_group": "P-4m2", "property": "optical response and colour of a metal", "method": {"name": "r²SCAN", "program": "dft", "known_error": "In our tests on 21 metals, its reflectance near 633 nm missed the measured one by 4 percentage points in the median, but by 19 to 28 in copper, TiN and AuAl₂, and in an earlier test by 38 in VN."}, "notes": ["The spectrum is that of independent particles, without local fields or spin–orbit coupling. The free electrons' damping isn't calculated, but taken as 0.1 eV. The transitions between bands are smeared by 0.1 eV, and their lifetimes, which would smooth peaks and dips, are left out.", "A reflectance is a flat surface's at normal incidence, and the colour is that of its mirror reflection in daylight. They and ε are means over polarisations. The film is free-standing and has that mean ε, and the sunlight is AM1.5G. The sphere is far smaller than the wavelength, and a value for a range is a mean over photon energy. The dip is the lowest clear local minimum from 390 to 750 nm, and its place is only rough.", "r²SCAN puts the filled d bands of Cu too high, so any transitions from them begin too low, in a true metal by some tenths of an eV.", "The lowest plasmon is taken as the first energy at which ε₁ rises through zero with an ε₂ under 2, or under 5 if that zero is sharp. The strongest peak of energy loss can lie far higher. Over 8 eV ε₁ often grazes zero, so the plasmon can be many eV wide, and another zero could have counted. Its energy hasn't been tested against measurement."], "values": {"unscreened_plasma_energy_of_free_electrons_eV": 3.74, "least_unscreened_plasma_energy_over_polarisations_eV": 3.58, "polarisation_of_plasmon_and_onset": "none, as they are those of the mean ε", "lowest_plasmon_eV": 13.64, "interband_onset_eV": null, "reflectance_percent": {"450 nm": 43, "550 nm": 40, "633 nm": 49, "650 nm": 50}, "permittivity_at_633_nm": {"ε1": 0.0, "ε2": 15}, "dip_in_reflectance": {"wavelength_nm": 410, "reflectance_percent": 39}, "interband_ε2": {"0.5 eV": 13, "0.75 eV": 25, "1 eV": 32, "1.25 eV": 28, "1.5 eV": 23, "2 eV": 14, "3 eV": 11, "5 eV": 14}, "plasmonic_quality_−ε1/ε2_at_633_nm": 0.0, "colour_CIELAB": {"L*": 71, "a*": 6, "b*": 0, "C*": 6}, "sunlight_absorbed_by_an_opaque_piece_percent": 49, "daylight_through_a_10_nm_film_percent": 35, "width_of_hyperbolic_range_eV": 0.0, "absorption_of_a_small_sphere_in_water_um2_per_um3": {"400 to 700 nm": 14, "700 to 1350 nm": 5.4}, "mean_interband_ε2_from_800_to_2500_nm": 26}, "structure": {"cell": {"a": 4.519, "c": 6.425}, "sites": [["Zr", "1a", 0, 0, 0], ["Zr", "1c", 0.5, 0.5, 0.5], ["Pd", "2g", 0, 0.5, 0.2632], ["Cu", "2g", 0, 0.5, 0.7371], ["In", "1b", 0.5, 0.5, 0], ["Ga", "1d", 0, 0, 0.5]], "relaxed_in": "r²SCAN", "starting_structure": "a calculated one from the Open Quantum Materials Database"}, "ground_state": {"method": "r²SCAN", "program": "dft", "energy_above_hull_meV_per_atom": 43, "magnetic_order": "none"}, "notes_on_the_results": {"notes": ["The free electrons' plasma energy is 3.74 eV (3.8 across c and 3.6 along c). The mean ε₁ first rises through zero at 0.58 eV, but with an ε₂ of 26 that is too damped to count as a plasmon. The lowest zero that is sharp, or has little loss, is the plasmon at 13.64 eV.", "Up to 8 eV, the mean ε₂ of the transitions between bands has local peaks of 32 at 1.0 eV and 16 at 3.7 eV. It is already over 1 at 0.3 eV, the lowest energy that is looked at, so no onset is given. A clear window, in which it stays under 1 just above the plasmon, is looked for only where the plasmon lies under 5 eV.", "At 633 nm, by axis, ε is 0.60 + 15i across c and −1.2 + 16i along c. Depending on the polarisation, it reflects 48% across c and 52% along c, a contrast of 4 points.", "Between 0.5 and 5 eV, a small sphere of it in water absorbs with its most prominent peak at 2.09 eV, where its cross-section for each volume is 15 μm² per μm³ and ε is 1.2 + 12i for the polarisation that absorbs most. By 5 eV that cross-section has risen further, to 38. The sphere's plasmon needs ε₁ near −3.5 and a small ε₂.", "From 1.87 eV to 2.04 eV, ε₁ is negative for one polarisation and positive for another, and that is the widest of several such stretches. But to count as hyperbolic it has to be larger in size than ε₂ in both, and no such range is 0.05 eV wide. Within that stretch it comes nearest at 1.99 eV, where ε is 0.89 + 14i across c and −0.93 + 15i along c."]}, "run_times": {"this_property": ["r²SCAN single point with independent-particle optics (8 atoms, 490 k-points, 245-point k-mesh for the optics, 124 bands, k·p interpolation between the k-points): 75 s on 4 vCPUs (AMD EPYC)."]}}